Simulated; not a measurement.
{"material": "amorphous SiO₂/largely crystalline HfO₂ with an oxide layer of 75% Lu and 25% Ba", "family": "dipole layers between amorphous silica and largely crystalline hafnia", "design": {"dopant": "Lu", "codopant": "Ba", "share": 25}, "added_cations_1e14_per_cm2": {"Ba": 1.81, "Lu": 5.44}, "method": "Learned potentials made this structure. NEP89 quenched the two films, and PET-MAD relaxed them, and then, with every mass set to 25 u, melted the middle of the stack at 5000 K, held it at 3200 K for 4.5 ps, cooled it to 1400 K in 9 ps and then to 100 K, and relaxed it. r²SCAN at 500 eV (PAW, Γ point, dipole correction) then relaxed it for up to 12 steps, towards 0.12 eV/Å. Atoms tagged 0 stayed where the potentials put them, and those tagged 2 moved as one body. The undoped stacks' and crystalline oxides' values were calculated beforehand in the DFT code, with the same PAW files. A threshold shift is the vacuum step of a blank, which is the same stack with a layer of HfO₂, less this stack's.", "check_against_measurements": "This method missed its check: for six elements, differences between mean shifts were 0.32 V off, where 0.25 was allowed and predicting no change gives 0.44. That supports a large change's direction, and not its size. The other quantities are unchecked. No measured shift was compared for Ba. No measured shift was compared for Lu.", "limits": "There is no silicon channel, gate metal or fixed charge, and the layer was put at the interface by hand. The potentials have no explicit long-range electrostatics. PET-MAD's energies favour large dipoles more than r²SCAN's do, so it probably exaggerates differences between layers. The slab's free faces can set its gap. The melt's height is fixed by an assumed volume for each oxide, which the added thickness mostly repeats.", "note": "This is one small glass. Its step scatters from glass to glass by 0.6 to 1.2 V, depending on the layer, so only the mean of many is a prediction. A state's shares are as the DFT code divides it among the atoms, and another division would give other shares.", "zero_of_the_shifts": "The blank only adds HfO₂ to HfO₂, which should shift nothing, yet its vacuum step lies 0.26 ± 0.05 V from that of the stack with no layer, for an unknown cause. So the zero of these shifts is unsure by about that much, and those from the blank were mostly more negative than the measured ones.", "threshold_shift_of_all_cells_V": {"mean": -0.548, "standard_error": 0.073, "cells": 128, "mean_from_the_stack_with_no_layer": -0.284}, "r2SCAN": {"vacuum_step_hafnia_less_silica_eV": -0.222, "slab_gap_eV": 4.105, "highest_filled_state_shares": {"Si": 0.0, "O": 0.95, "Hf": 0.04, "Lu": 0.0, "Ba": 0.0}, "lowest_empty_state_shares": {"Si": 0.11, "O": 0.62, "Hf": 0.06, "Lu": 0.12, "Ba": 0.09}, "threshold_shift_V": -0.4, "largest_force_left_eV_per_angstrom": 0.117, "dopants": {"Ba": {"effective_coordination_number": 5.02, "oxygen_bond_angstrom": 2.694, "share_of_its_oxygens_on_Si": 0.73, "share_of_its_oxygens_on_Hf": 0.36}, "Lu": {"effective_coordination_number": 5.19, "oxygen_bond_angstrom": 2.207, "share_of_its_oxygens_on_Si": 0.55, "share_of_its_oxygens_on_Hf": 0.45}}, "Si_O_Si_bridges": 41, "oxygens_on_one_Si": 14, "O_O_bonds": 0}, "structure_from_the_learned_potentials": {"cell_angstrom": [10.5, 10.5, 30.0], "elements": "Si O O Si Si O O O O Si O O O Si O Si O Si O O O O Si O Si Si Si Si O O Si O O O Si Si Si Si O O O O Si O O O Si O O O O O O O O Si O O O O O O O O O Si O Si O Si O Si O O O Hf O O Hf O Hf Hf Hf O O Hf Hf O Hf O O O Hf O Hf O O O O O Hf Hf O O Hf O Hf O O O O O O Hf Hf O O Hf O O O O O Hf O Hf O O O Hf O Hf O O O Hf Hf O O Hf O O O O Lu O O O Lu Lu O O Lu O O O O O Ba Ba O Lu Lu", "tags": "0111101011101010110111000111001100110100100001010011111111011110001000012122112121212112222112111121222122111121111221221211222222122112121121211111111111111111111", "positions_angstrom": [[6.169, 8.598, 8.852], [6.385, 7.754, 13.014], [9.971, 3.149, 10.057], [9.609, 10.197, 11.407], [6.392, 4.463, 11.494], [3.147, 6.063, 7.093], [1.622, 7.047, 12.155], [7.966, 6.501, 6.349], [5.589, 8.277, 10.344], [7.532, 0.522, 13.42], [0.356, 0.266, 12.188], [3.481, 0.656, 8.512], [5.258, 3.724, 10.569], [1.668, 5.991, 7.783], [6.018, 0.967, 12.915], [1.436, 3.488, 6.484], [5.382, 8.472, 15.344], [4.588, 1.162, 12.114], [7.749, 8.847, 9.043], [2.112, 6.297, 20.564], [5.001, 0.914, 10.57], [9.893, 8.762, 10.59], [9.06, 3.06, 6.829], [9.16, 4.525, 7.474], [2.323, 1.757, 8.7], [9.53, 4.243, 11.115], [2.234, 7.558, 13.648], [1.612, 6.057, 10.836], [2.502, 4.258, 5.47], [5.231, 5.897, 5.693], [8.796, 7.876, 9.781], [7.933, 4.494, 10.891], [0.892, 1.212, 9.222], [1.892, 6.64, 9.262], [6.361, 7.373, 11.431], [8.742, 0.861, 18.153], [6.396, 6.218, 6.836], [5.202, 7.426, 14.143], [6.425, 4.864, 7.774], [9.197, 1.808, 7.863], [8.648, 4.092, 14.971], [5.918, 7.503, 7.692], [6.14, 3.351, 7.197], [2.119, 2.193, 7.148], [5.834, 2.175, 8.266], [2.939, 2.912, 9.628], [3.899, 4.96, 6.12], [3.826, 7.754, 13.344], [10.445, 3.09, 5.889], [4.702, 3.563, 6.448], [9.819, 3.903, 12.676], [3.7, 2.566, 12.161], [0.04, 5.521, 10.865], [0.261, 2.289, 14.611], [5.723, 5.934, 11.346], [3.662, 3.597, 10.886], [2.76, 4.928, 11.155], [2.365, 4.038, 16.952], [7.493, 2.953, 6.314], [2.083, 6.522, 14.905], [7.95, 7.233, 11.049], [9.023, 0.709, 10.264], [8.398, 1.863, 13.517], [9.209, 6.753, 8.68], [0.376, 6.528, 6.862], [5.028, 0.92, 8.931], [8.313, 9.971, 12.43], [9.854, 1.72, 9.345], [5.696, 10.062, 8.431], [9.309, 6.097, 7.232], [1.32, 4.409, 7.843], [9.419, 3.014, 14.033], [7.392, 10.143, 22.712], [5.524, 10.336, 17.023], [2.138, 2.408, 24.477], [5.642, 3.779, 23.002], [5.209, 5.931, 14.767], [0.276, 6.134, 18.708], [3.894, 6.363, 24.105], [5.52, 6.301, 20.341], [2.142, 3.778, 23.004], [5.537, 10.122, 19.063], [9.141, 9.029, 23.005], [3.811, 8.927, 18.938], [5.645, 5.217, 24.528], [7.367, 2.161, 20.399], [0.319, 7.556, 20.373], [7.391, 7.617, 22.52], [0.394, 6.364, 24.105], [0.389, 7.616, 22.52], [9.142, 7.659, 24.478], [5.668, 8.798, 20.831], [2.194, 10.15, 19.309], [5.644, 10.468, 24.527], [2.077, 4.872, 19.12], [2.16, 1.017, 20.806], [8.329, 7.674, 15.688], [7.451, 3.579, 18.97], [2.139, 7.658, 24.48], [9.235, 2.039, 17.2], [2.141, 9.028, 23.006], [7.394, 6.364, 24.104], [3.887, 7.616, 22.521], [5.628, 1.026, 20.63], [0.392, 1.115, 24.102], [0.392, 10.142, 22.714], [0.483, 2.18, 20.303], [9.142, 6.223, 20.729], [2.141, 8.806, 20.929], [6.87, 8.597, 18.546], [0.388, 2.366, 22.518], [7.526, 6.041, 18.774], [7.166, 0.958, 18.673], [9.141, 4.873, 19.32], [7.391, 7.54, 20.292], [9.142, 10.467, 24.528], [3.886, 2.366, 22.519], [5.804, 4.787, 19.026], [0.394, 4.893, 22.715], [2.143, 10.466, 24.529], [2.097, 3.572, 20.8], [5.639, 2.409, 24.473], [0.728, 8.856, 18.859], [3.826, 7.443, 20.326], [2.145, 5.216, 24.53], [3.892, 1.115, 24.103], [9.139, 2.409, 24.474], [3.892, 4.892, 22.715], [5.64, 7.658, 24.476], [9.142, 3.78, 23.002], [3.928, 3.656, 19.046], [7.393, 1.115, 24.101], [3.891, 10.142, 22.715], [9.186, 3.447, 20.875], [2.665, 1.168, 15.8], [5.642, 9.03, 23.004], [3.922, 2.211, 20.473], [7.388, 2.368, 22.518], [5.71, 3.544, 20.833], [7.207, 9.054, 16.521], [9.143, 5.218, 24.528], [9.073, 8.703, 20.81], [7.393, 4.895, 22.712], [0.361, 3.638, 18.836], [0.759, 2.426, 16.779], [6.464, 4.032, 13.007], [3.501, 6.245, 18.395], [1.454, 8.906, 14.138], [3.981, 2.464, 17.079], [3.596, 5.712, 16.333], [3.865, 1.007, 18.771], [3.648, 0.242, 13.07], [1.641, 0.548, 13.832], [9.268, 1.118, 19.752], [5.325, 4.483, 17.031], [1.123, 1.185, 18.489], [5.301, 2.307, 15.422], [7.192, 10.383, 14.853], [0.208, 8.019, 16.624], [9.038, 6.643, 13.566], [8.884, 9.96, 17.332], [6.438, 4.038, 15.099], [4.894, 0.258, 15.044]]}, "structure_after_r2SCAN": {"cell_angstrom": [10.5, 10.5, 30.0], "elements": "Si O O Si Si O O O O Si O O O Si O Si O Si O O O O Si O Si Si Si Si O O Si O O O Si Si Si Si O O O O Si O O O Si O O O O O O O O Si O O O O O O O O O Si O Si O Si O Si O O O Hf O O Hf O Hf Hf Hf O O Hf Hf O Hf O O O Hf O Hf O O O O O Hf Hf O O Hf O Hf O O O O O O Hf Hf O O Hf O O O O O Hf O Hf O O O Hf O Hf O O O Hf Hf O O Hf O O O O Lu O O O Lu Lu O O Lu O O O O O Ba Ba O Lu Lu", "tags": "0111101011101010110111000111001100110100100001010011111111011110001000012122112121212112222112111121222122111121111221221211222222122112121121211111111111111111111", "positions_angstrom": [[6.169, 8.598, 8.852], [6.428, 7.771, 12.979], [10.004, 3.181, 9.957], [9.623, 10.184, 11.352], [6.416, 4.431, 11.388], [3.147, 6.063, 7.093], [1.613, 7.082, 12.091], [7.966, 6.501, 6.349], [5.597, 8.244, 10.332], [7.545, 0.441, 13.348], [0.367, 0.263, 12.117], [3.481, 0.656, 8.512], [5.244, 3.778, 10.444], [1.668, 5.991, 7.783], [6.056, 0.914, 12.83], [1.436, 3.488, 6.484], [5.351, 8.28, 15.316], [4.626, 1.188, 12.082], [7.749, 8.847, 9.043], [2.139, 6.273, 20.345], [5.025, 0.95, 10.544], [9.935, 8.783, 10.506], [9.06, 3.06, 6.829], [9.16, 4.525, 7.474], [2.323, 1.757, 8.7], [9.522, 4.25, 11.013], [2.277, 7.573, 13.549], [1.611, 6.058, 10.815], [2.502, 4.258, 5.47], [5.231, 5.897, 5.693], [8.811, 7.886, 9.762], [7.937, 4.508, 10.744], [0.892, 1.212, 9.222], [1.892, 6.64, 9.262], [6.406, 7.363, 11.41], [8.758, 0.804, 17.934], [6.396, 6.218, 6.836], [5.22, 7.334, 14.03], [6.425, 4.864, 7.774], [9.197, 1.808, 7.863], [8.691, 4.065, 14.852], [5.918, 7.503, 7.692], [6.14, 3.351, 7.197], [2.119, 2.193, 7.148], [5.834, 2.175, 8.266], [2.914, 2.92, 9.629], [3.899, 4.96, 6.12], [3.866, 7.734, 13.216], [10.445, 3.09, 5.889], [4.702, 3.563, 6.448], [9.775, 3.822, 12.548], [3.77, 2.609, 12.136], [0.043, 5.527, 10.843], [0.318, 2.308, 14.46], [5.776, 5.918, 11.377], [3.675, 3.624, 10.853], [2.762, 4.94, 11.151], [2.398, 4.041, 16.752], [7.493, 2.953, 6.314], [2.111, 6.518, 14.778], [7.99, 7.228, 11.026], [9.003, 0.735, 10.261], [8.415, 1.767, 13.532], [9.209, 6.753, 8.68], [0.376, 6.528, 6.862], [5.028, 0.92, 8.931], [8.335, 9.91, 12.353], [9.854, 1.72, 9.345], [5.696, 10.062, 8.431], [9.309, 6.097, 7.232], [1.32, 4.409, 7.843], [9.433, 2.962, 13.923], [7.42, 10.127, 22.484], [5.556, 10.238, 16.872], [2.166, 2.392, 24.249], [5.67, 3.763, 22.774], [5.228, 5.796, 14.516], [0.306, 6.119, 18.494], [3.922, 6.347, 23.877], [5.544, 6.274, 20.149], [2.169, 3.762, 22.776], [5.572, 10.093, 18.904], [9.169, 9.013, 22.777], [3.847, 8.903, 18.738], [5.672, 5.201, 24.3], [7.399, 2.148, 20.171], [0.349, 7.541, 20.151], [7.418, 7.601, 22.292], [0.422, 6.348, 23.877], [0.417, 7.6, 22.292], [9.169, 7.643, 24.25], [5.692, 8.774, 20.628], [2.238, 10.129, 19.108], [5.671, 10.452, 24.299], [2.098, 4.852, 18.91], [2.19, 0.993, 20.605], [8.345, 7.535, 15.583], [7.475, 3.557, 18.734], [2.166, 7.642, 24.252], [9.253, 1.959, 16.954], [2.169, 9.012, 22.778], [7.421, 6.348, 23.876], [3.914, 7.6, 22.293], [5.658, 1.018, 20.438], [0.42, 1.099, 23.874], [0.419, 10.126, 22.486], [0.509, 2.157, 20.094], [9.183, 6.194, 20.515], [2.165, 8.782, 20.703], [6.91, 8.558, 18.396], [0.416, 2.35, 22.29], [7.545, 6.02, 18.578], [7.192, 0.922, 18.47], [9.163, 4.857, 19.102], [7.427, 7.499, 20.108], [9.169, 10.451, 24.3], [3.913, 2.35, 22.291], [5.826, 4.77, 18.836], [0.421, 4.877, 22.487], [2.17, 10.45, 24.301], [2.108, 3.551, 20.564], [5.667, 2.393, 24.245], [0.772, 8.844, 18.636], [3.855, 7.416, 20.118], [2.172, 5.2, 24.302], [3.92, 1.099, 23.875], [9.167, 2.393, 24.246], [3.92, 4.876, 22.486], [5.667, 7.642, 24.248], [9.17, 3.764, 22.774], [3.95, 3.638, 18.842], [7.42, 1.099, 23.873], [3.919, 10.126, 22.487], [9.214, 3.423, 20.642], [2.672, 1.141, 15.671], [5.669, 9.014, 22.776], [3.948, 2.188, 20.261], [7.415, 2.352, 22.29], [5.744, 3.532, 20.603], [7.22, 8.921, 16.399], [9.171, 5.202, 24.3], [9.109, 8.682, 20.578], [7.42, 4.879, 22.484], [0.374, 3.614, 18.597], [0.779, 2.429, 16.637], [6.532, 3.865, 12.851], [3.567, 6.221, 18.208], [1.546, 8.931, 14.062], [3.994, 2.436, 16.896], [3.655, 5.685, 16.157], [3.905, 0.977, 18.572], [3.659, 0.238, 12.955], [1.679, 0.564, 13.743], [9.305, 1.097, 19.516], [5.359, 4.435, 16.823], [1.17, 1.173, 18.295], [5.341, 2.184, 15.277], [7.17, 10.222, 14.724], [0.252, 7.985, 16.445], [9.067, 6.502, 13.505], [8.892, 9.89, 17.136], [6.47, 3.914, 14.959], [4.908, 0.133, 14.942]]}, "run_times": ["melt and quench of 2 cells with the learned potential PET-MAD, 64 runs (163 atoms): 1,997 to 6,034 s each on 4 vCPUs (AMD EPYC, Intel Xeon).", "r²SCAN relaxation, 128 runs (163 atoms): 150 to 2,032 s each on 16 vCPUs (AMD EPYC, Intel Xeon).", "HSE06 single point, 4 runs (163 atoms): 460 to 1,134 s each on 16 vCPUs (AMD EPYC, Intel Xeon)."]}